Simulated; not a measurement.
{"formula": "SrTi2O5", "space_group": "Cmcm", "property": "electronic permittivity and Born charges", "method": {"name": "HSE06 perturbation theory, with the ions held, on the structure from r²SCAN", "program": "dft", "known_error": "In our tests of HSE06 on 19 crystals without moments, the electronic permittivity was typically 2% from the measured one, and at worst 35% too low."}, "notes": ["The indices and the reflectance, at normal incidence, hold well below the gap and above the vibrations, and the polarisability is by Clausius and Mossotti's relation. A single permittivity is a mean over directions, and the single index and the reflectance follow from the mean electronic permittivity. The principal indices are listed lowest first, and the birefringence is their spread.", "Tensors have x along a and y in the plane of a and b, and a Born tensor is that of the atom at its site's listed position, with a row for each direction of the field. An element's sites are numbered in the structure's order.", "The structure's stability wasn't tested in HSE06.", "The remaining notes are on the crystal's structure and ground state.", "The gap in r²SCAN is typically 20 to 30% too narrow, by our tests."], "caution": "The crystal's structure or ground state is in some doubt; see the notes after the results.", "values": {"electronic_permittivity": 4.71, "refractive_index": 2.17, "principal_refractive_indices": [2.144, 2.172, 2.197], "birefringence": 0.053, "reflectance_below_the_gap": 0.136, "electronic_polarisability_Å3_per_formula_unit": 12.9, "electronic_permittivity_tensor": [[4.72, 0, 0], [0, 4.6, 0], [0, 0, 4.83]], "born_charges_e": [{"site": "Sr", "mean": 2.62, "tensor": [[2.72, 0, 0], [0, 2.35, 0], [0, 0, 2.79]]}, {"site": "Ti", "mean": 5.61, "tensor": [[5.74, 0, 0], [0, 5.48, -0.35], [0, -0.68, 5.61]]}, {"site": "O1", "mean": -2.93, "tensor": [[-1.28, 0, 0], [0, -1.89, 0], [0, 0, -5.62]]}, {"site": "O2", "mean": -2.94, "tensor": [[-4.78, 0, 0], [0, -2.48, 0.59], [0, 0.5, -1.55]]}, {"site": "O3", "mean": -2.52, "tensor": [[-1.68, 0, 0], [0, -3.24, -0.42], [0, -0.61, -2.64]]}]}, "structure": {"cell": {"a": 3.873, "b": 10.052, "c": 10.027}, "sites": [["Sr", "4c", 0, 0.0734, 0.25], ["Ti", "8f", 0, 0.3614, 0.059], ["O", "4c", 0, 0.3181, 0.25], ["O", "8f", 0, 0.1734, 0.5327], ["O", "8f", 0, 0.4581, 0.6104]], "relaxed_in": "r²SCAN", "starting_structure": "a calculated one from the Alexandria database"}, "ground_state": {"method": "r²SCAN", "program": "dft", "energy_above_hull_meV_per_atom": 65, "magnetic_order": "none"}, "notes_on_the_results": {"notes": ["The remaining notes are on the crystal's structure and ground state.", "Another structure of this formula, one built by analogy with a form of BaTi₂O₅, in space group C2, lies 53 meV per atom below the crystal."]}, "run_times": {"this_property": ["HSE06 single point (16 atoms, 24 k-points): 12 s on 16 vCPUs (AMD EPYC).", "HSE06 DFPT permittivity and Born charges with their ground state (16 atoms, 24 k-points): 19 min on 16 vCPUs (Intel Xeon).", "Together these used 5.0 vCPU-hours."]}}